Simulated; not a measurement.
{"formula": "Ca5(BO3)3F", "space_group": "Cm", "property": "point defect", "of": {"defect": "interstitial H"}, "method": {"name": "HSE06 supercell at one k-point, with the atoms held where r²SCAN left them after a search in PBEsol, and corrected for its size", "program": "VASP 6.6.1, with our DFT code for the band gap and the permittivities, and pydefect 0.10.1 for the correction", "known_error": "Hydrogen's levels were 0.09 eV from measured ones on average in eight semiconductors, though in wide gaps it came out deep where a shallow state is also seen."}, "notes": ["Charges from +1 to −1 were calculated, in a supercell of 72 atoms whose images lie 9.7 Å apart. There, at one mean-value k-point, away from Γ, VASP relaxed eleven defect structures with PBEsol, and then, with r²SCAN, the best at each charge that the defect held. A relaxation stops, often at its first step in the second functional, once it is predicted to gain under 4 meV more in the first or 8 meV in the second, and that gain is counted. One that runs out of steps may have up to 50 meV left. The size correction (after Kumagai and Oba) uses a static permittivity of 7.2 to 14.9 by axis.", "Only its likeliest places were calculated, so a lower one may have been missed. Only the nearest neighbours are listed, so longer bonds may be left out.", "The remaining notes are on the crystal's structure and ground state.", "The gap in r²SCAN is typically 20 to 30% too narrow, by our tests."], "caution": "Some of these results are doubtful; see the notes after them.", "values": {"host_band_gap_eV": 6.04, "stable_charges": [1, -1], "transition_levels": [{"charges": "+1/-1", "above_valence_band_eV": 3.57, "below_conduction_band_eV": 2.47}]}, "structure": {"cell": {"a": 8.122, "b": 16.041, "c": 3.534, "beta": 100.77}, "sites": [["Ca", "2a", 0, 0, 0], ["Ca", "4b", 0.112, 0.3824, 0.2933], ["Ca", "4b", 0.235, 0.1783, 0.6357], ["B", "2a", 0.3542, 0, 0.6758], ["B", "4b", 0.4194, 0.304, 0.0495], ["O", "2a", 0.1822, 0, 0.5869], ["O", "4b", 0.0569, 0.1453, 0.06], ["O", "4b", 0.2639, 0.3272, 0.8476], ["O", "4b", 0.4321, 0.2282, 0.2368], ["O", "4b", 0.4413, 0.0742, 0.7212], ["F", "2a", 0.7952, 0, 0.3928]], "relaxed_in": "r²SCAN", "starting_structure": "a measured one from the Crystallography Open Database"}, "ground_state": {"method": "r²SCAN", "program": "our DFT code", "energy_above_hull_meV_per_atom": 4, "magnetic_order": "none"}, "notes_on_the_results": {"notes": ["VASP then ran HSE06 on three of the defect's structures and on the perfect cell, with the atoms held. Those are the states that were stable in r²SCAN or might become so, and the hybrid hasn't tested any other charge. The valence-band top is the perfect cell's highest level, moved by r²SCAN's step from its k-point to the true top, and the gap of 6.0 eV is HSE06's by our DFT code.", "As the Fermi level rises through the gap, the defect's charge goes from +1 to −1. (+1/−1) lies 3.57 eV above the valence-band top and 2.47 eV below the conduction-band bottom. It takes more than one electron at once (negative U), and there the charge 0 lies 1.42 eV higher.", "Counting from the valence-band top, the study from r²SCAN's energies, in the same gap, has (+1/−1) at 3.47 eV.", "At a charge of +1, it has 1 O at 0.98 Å. At a charge of −1, it has 1 B at 1.33 Å.", "HSE06 often makes so wide a gap too narrow, by a few tenths of an eV or, in the widest, by over 2 eV, so levels may lie further from one edge or both than is given, and one just inside the true gap may be missed."]}, "run_times": {"this_property": ["Our DFT code, r²SCAN single point (18 atoms, 48 k-points): 20 s on 4 vCPUs (Intel Xeon).", "Our DFT code, HSE06 single point with band energies (18 atoms, 24 k-points, bands at 1 k-point): 33 s on 16 vCPUs (AMD EPYC).", "Our DFT code, r²SCAN single point with band energies (18 atoms, 81 k-points, bands at 4 k-points): 35 s on 4 vCPUs (Intel Xeon).", "Our DFT code, r²SCAN DFPT Γ-point phonons, permittivity and Born charges with their ground state (18 atoms, 48 k-points, further k-points of its own for the field's response): 5 s on one H100 GPU.", "pydefect, finite-size charge corrections, 13 runs: 2 to 3 s each on 4 vCPUs, summing to 28 s.", "Its runs, timed or not, include those on the perfect crystal, and the semilocal search for the defect's structures."]}}